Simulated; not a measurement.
{"material": "monolayer PtSe₂ on Pb(110)", "family": "contacts to monolayer semiconductors", "design": {"channel": "PtSe2", "contact": "Pb", "face": "(110)"}, "system": "monolayer PtSe₂ on Pb(110)", "channel": "PtSe₂", "contact": "Pb", "contact_structure": "fcc", "contact_face": "(110)", "method": "One unstrained sheet on a slab of the contact, relaxed in r²SCAN+rVV10 by our DFT code, with 0.1 eV of Gaussian smearing, from a structure that the learned potential PET-MAD had chosen and relaxed. The Fermi level and the electrostatic potential are from r²SCAN+rVV10 single points in our DFT code. The work of separation is from r²SCAN+rVV10 single points on the whole and its two parts, in our DFT code. The free sheet's HSE06 band edges, from our DFT code, with corrections for spin–orbit coupling and the k-mesh from r²SCAN+rVV10 in VASP 6.6.1 (our patched build), are placed by the electrostatic potential at the sheet's innermost atoms. The values are the cells' weighted mean. The sheet can shift the work function even of this contact's underside, so that is taken from a single point on each bare slab, with the contact's atoms left in place, in r²SCAN+rVV10 in our DFT code. The change in the vacuum level is counted from that bare underside too, so it includes any change that the sheet makes by moving the contact's top atoms.", "check_against_measurements": {"summary": "Against published spectra of 18 monolayers on clean conductors (such as those of Bruix et al.), hole barriers were 0.20 eV off (root mean square, and 0.64 at worst), and the change from one channel to another 0.13 eV off, while three monolayer transistors' electron barriers (Xing et al. and Liu et al.) were 0.16 to 0.63 eV under the calculated ones. The change from one contact to another is much less sure: in those spectra it was 0.23 eV off, no better than predicting no change (0.20), and in devices, mostly of thicker flakes that were calculated as one sheet, it was 0.34 eV off against 0.42, a gain that rests on one laboratory's series, with only 5 of 14 large calculated changes measured at half their size or more. One more measured contact gave no result, as its relaxation didn't settle. A later comparison, with one spectrum each of MoSSe, WSSe, PtTe₂, phosphorene, arsenene and PbI₂ (such as that of Sakano et al.), was worse: their hole barriers were 0.38 eV off (0.73 for phosphorene), and a change of channel 0.41 eV, against 0.73 for predicting none. Beyond those, only the dichalcogenides of Mo and W, PtSe₂, InSe and GaSe were compared. The other properties, the metallic compounds and most of the other contacts weren't.", "properties": {"electron barrier": {"bar": "missed, with an error of 0.23 eV in a change of contact in spectra, against 0.20 for predicting no change, though it met the bar in devices and, over all the spectra, for a change of channel", "least_change_taken_as_resolved": "0.45 eV"}, "hole barrier": {"bar": "missed, with an error of 0.23 eV in a change of contact in spectra, against 0.20 for predicting no change, though it met the bar in devices and, over all the spectra, for a change of channel", "least_change_taken_as_resolved": "0.45 eV"}}, "failed": {"a barrier's change between two contacts, against spectra": "an error in a change of 0.23 eV, against a bar of 0.40 and 0.20 for predicting no change, though it beat that against devices"}}, "limits": "This is an ideal, clean and static contact to an undoped sheet, unlike a metal that is evaporated straight onto one. The free sheet's edges are moved rigidly, which leaves out the contact's screening of the gap and the mixing of their states. Barriers read from transistors can be far lower. Only pure Fe, Co and Ni have spin, and no charge density wave is looked for, though a contact's free top layer can relax into one. A thin slab's work function and the change in its vacuum level swing with its thickness, and the sheet can settle differently on each slab. Here the two slabs' changes are 0.09 eV apart (2.5% of the work function).", "definitions": "The electron barrier is the sheet's conduction edge less the Fermi level, and the hole barrier the Fermi level less its valence edge. The spacing is between the two facing planes of atoms. The work of separation parts the two without letting either relax.", "free_sheet": {"structure": "1T", "lattice_A": [3.684, 3.684], "ionisation_energy_eV": 5.874, "electron_affinity_eV": 4.133}, "values": {"electron_barrier_eV": null, "hole_barrier_eV": null, "work_function_of_slab_underside_eV": 3.852, "vacuum_level_change_on_adding_sheet_eV": 0.866, "rigid_work_of_separation_J_per_m2": 0.528, "spacing_between_outer_planes_A": 2.821}, "cells": [{"contact_thickness": "5 planes", "contact_strains": [0.0251, -0.0387], "area_A2": 188.1, "weight": 0.5, "values": {"electron_barrier_eV": null, "hole_barrier_eV": null, "work_function_of_slab_underside_eV": 3.798, "vacuum_level_change_on_adding_sheet_eV": 0.914, "rigid_work_of_separation_J_per_m2": 0.532, "spacing_between_outer_planes_A": 2.82}, "largest_force_eV_per_A": 0.013, "structure_from_learned_potential": {"cell_A": [[14.738, 0.0, 0.0], [-7.369, 12.763, 0.0], [0.0, 0.0, 26.284]], "symbols": ["Pt", "Se", "Se", "Pt", "Se", "Se", "Pt", "Se", "Se", "Pt", "Se", "Se", "Pt", "Se", "Se", "Pt", "Se", "Se", "Pt", "Se", "Se", "Pt", "Se", "Se", "Pt", "Se", "Se", "Pt", "Se", "Se", "Pt", "Se", "Se", "Pt", "Se", "Se", "Pt", "Se", "Se", "Pt", "Se", "Se", "Pt", "Se", "Se", "Pt", "Se", "Se", "Pb", "Pb", "Pb", "Pb", "Pb", "Pb", "Pb", "Pb", "Pb", "Pb", "Pb", "Pb", "Pb", "Pb", "Pb", "Pb", "Pb", "Pb", "Pb", "Pb", "Pb", "Pb", "Pb", "Pb", "Pb", "Pb", "Pb", "Pb", "Pb", "Pb", "Pb", "Pb", "Pb", "Pb", "Pb", "Pb", "Pb", "Pb", "Pb", "Pb", "Pb", "Pb", "Pb", "Pb", "Pb", "Pb", "Pb", "Pb", "Pb", "Pb", "Pb", "Pb", "Pb", "Pb", "Pb"], "positions_A": [[4.973, 12.03, 17.945], [4.974, 14.16, 19.277], [6.812, 13.099, 16.638], [3.129, 15.22, 17.93], [3.127, 17.35, 19.269], [4.977, 16.289, 16.633], [1.307, 18.415, 17.92], [1.315, 20.542, 19.27], [3.136, 19.482, 16.565], [-0.521, 21.604, 17.933], [-0.525, 23.728, 19.277], [1.307, 22.677, 16.561], [8.674, 12.035, 17.922], [8.67, 14.152, 19.284], [10.499, 13.116, 16.569], [6.832, 15.227, 17.942], [6.83, 17.358, 19.278], [8.662, 16.29, 16.586], [4.97, 18.423, 17.938], [4.978, 20.559, 19.26], [6.813, 19.479, 16.622], [3.14, 21.61, 17.918], [3.142, 23.74, 19.253], [4.982, 22.684, 16.572], [12.35, 12.047, 17.911], [12.355, 14.166, 19.26], [14.198, 13.108, 16.569], [10.498, 15.226, 17.942], [10.496, 17.357, 19.278], [12.346, 16.298, 16.618], [8.667, 18.421, 17.928], [8.654, 20.55, 19.276], [10.504, 19.488, 16.588], [6.825, 21.621, 17.915], [6.827, 23.749, 19.248], [8.67, 22.656, 16.564], [16.034, 12.036, 17.905], [16.029, 14.16, 19.258], [17.871, 13.099, 16.569], [14.204, 15.235, 17.917], [14.21, 17.353, 19.273], [16.042, 16.283, 16.56], [12.35, 18.418, 17.945], [12.357, 20.544, 19.28], [14.197, 19.483, 16.608], [10.497, 21.603, 17.946], [10.486, 23.74, 19.272], [12.35, 22.662, 16.647], [-0.069, -0.029, 13.768], [2.52, 2.224, 13.92], [-0.605, 5.846, 13.789], [-4.069, 9.333, 13.854], [8.835, 1.236, 13.935], [5.28, 4.556, 13.788], [2.004, 8.118, 13.937], [-1.227, 11.62, 13.833], [11.452, 3.539, 13.794], [8.047, 6.958, 13.811], [4.62, 10.404, 13.779], [7.704, 9.862, 12.151], [-4.354, 12.183, 12.151], [-0.335, 2.901, 12.151], [11.053, 6.382, 12.151], [1.675, 11.023, 12.151], [5.694, 1.74, 12.151], [2.345, 5.221, 12.151], [-1.005, 8.702, 12.151], [11.723, 0.58, 12.151], [8.374, 4.061, 12.151], [5.024, 7.542, 12.151], [8.039, 6.962, 10.35], [-4.019, 9.282, 10.35], [0.0, 0.0, 10.35], [11.388, 3.481, 10.35], [2.01, 8.122, 10.35], [-1.34, 11.603, 10.35], [2.68, 2.321, 10.35], [-0.67, 5.802, 10.35], [4.689, 10.443, 10.35], [8.709, 1.16, 10.35], [5.359, 4.641, 10.35], [8.374, 4.061, 8.53], [-3.684, 6.382, 8.53], [7.704, 9.862, 8.53], [11.723, 0.58, 8.53], [2.345, 5.221, 8.53], [-1.005, 8.702, 8.53], [-4.354, 12.183, 8.53], [-0.335, 2.901, 8.53], [5.024, 7.542, 8.53], [1.675, 11.023, 8.53], [5.694, 1.74, 8.53], [8.709, 1.16, 7.0], [11.388, 3.481, 7.0], [8.039, 6.962, 7.0], [4.689, 10.443, 7.0], [2.68, 2.321, 7.0], [-0.67, 5.802, 7.0], [-4.019, 9.282, 7.0], [0.0, 0.0, 7.0], [5.359, 4.641, 7.0], [2.01, 8.122, 7.0], [-1.34, 11.603, 7.0]]}, "structure_after_dft": {"cell_A": [[14.738, 0.0, 0.0], [-7.369, 12.763, 0.0], [0.0, 0.0, 26.284]], "symbols": ["Pt", "Se", "Se", "Pt", "Se", "Se", "Pt", "Se", "Se", "Pt", "Se", "Se", "Pt", "Se", "Se", "Pt", "Se", "Se", "Pt", "Se", "Se", "Pt", "Se", "Se", "Pt", "Se", "Se", "Pt", "Se", "Se", "Pt", "Se", "Se", "Pt", "Se", "Se", "Pt", "Se", "Se", "Pt", "Se", "Se", "Pt", "Se", "Se", "Pt", "Se", "Se", "Pb", "Pb", "Pb", "Pb", "Pb", "Pb", "Pb", "Pb", "Pb", "Pb", "Pb", "Pb", "Pb", "Pb", "Pb", "Pb", "Pb", "Pb", "Pb", "Pb", "Pb", "Pb", "Pb", "Pb", "Pb", "Pb", "Pb", "Pb", "Pb", "Pb", "Pb", "Pb", "Pb", "Pb", "Pb", "Pb", "Pb", "Pb", "Pb", "Pb", "Pb", "Pb", "Pb", "Pb", "Pb", "Pb", "Pb", "Pb", "Pb", "Pb", "Pb", "Pb", "Pb", "Pb", "Pb"], "positions_A": [[4.972, 12.032, 17.962], [4.959, 14.173, 19.27], [6.809, 13.099, 16.653], [3.133, 15.227, 17.902], [3.12, 17.356, 19.233], [4.996, 16.295, 16.62], [1.304, 18.418, 17.89], [1.32, 20.534, 19.245], [3.145, 19.48, 16.542], [-0.529, 21.602, 17.94], [-0.52, 23.724, 19.281], [1.288, 22.669, 16.558], [8.671, 12.03, 17.918], [8.675, 14.149, 19.276], [10.496, 13.102, 16.56], [6.832, 15.23, 17.954], [6.83, 17.366, 19.27], [8.652, 16.283, 16.584], [4.977, 18.429, 17.927], [4.974, 20.57, 19.233], [6.826, 19.486, 16.612], [3.135, 21.609, 17.89], [3.14, 23.73, 19.229], [4.988, 22.684, 16.561], [12.35, 12.047, 17.9], [12.358, 14.17, 19.231], [14.202, 13.109, 16.55], [10.493, 15.22, 17.92], [10.487, 17.344, 19.26], [12.342, 16.295, 16.606], [8.666, 18.419, 17.921], [8.653, 20.548, 19.258], [10.503, 19.477, 16.58], [6.83, 21.626, 17.909], [6.833, 23.758, 19.227], [8.67, 22.663, 16.551], [16.038, 12.042, 17.886], [16.035, 14.167, 19.228], [17.887, 13.097, 16.558], [14.206, 15.236, 17.9], [14.221, 17.355, 19.245], [16.042, 16.285, 16.533], [12.345, 18.413, 17.941], [12.344, 20.54, 19.267], [14.183, 19.483, 16.598], [10.493, 21.601, 17.928], [10.468, 23.734, 19.257], [12.352, 22.668, 16.654], [-0.001, 0.015, 13.719], [2.651, 2.309, 13.801], [-0.661, 5.799, 13.728], [-4.018, 9.294, 13.771], [8.752, 1.17, 13.826], [5.355, 4.63, 13.74], [1.994, 8.108, 13.823], [-1.298, 11.598, 13.766], [11.366, 3.481, 13.732], [8.073, 6.987, 13.761], [4.652, 10.431, 13.718], [7.704, 9.862, 12.173], [-4.354, 12.183, 12.173], [-0.335, 2.901, 12.173], [11.053, 6.382, 12.173], [1.675, 11.023, 12.173], [5.694, 1.74, 12.173], [2.345, 5.221, 12.173], [-1.005, 8.702, 12.173], [11.723, 0.58, 12.173], [8.374, 4.061, 12.173], [5.024, 7.542, 12.173], [8.039, 6.962, 10.357], [-4.019, 9.282, 10.357], [0.0, 0.0, 10.357], [11.388, 3.481, 10.357], [2.01, 8.122, 10.357], [-1.34, 11.603, 10.357], [2.68, 2.321, 10.357], [-0.67, 5.802, 10.357], [4.689, 10.443, 10.357], [8.709, 1.16, 10.357], [5.359, 4.641, 10.357], [8.374, 4.061, 8.56], [-3.684, 6.382, 8.56], [7.704, 9.862, 8.56], [11.723, 0.58, 8.56], [2.345, 5.221, 8.56], [-1.005, 8.702, 8.56], [-4.354, 12.183, 8.56], [-0.335, 2.901, 8.56], [5.024, 7.542, 8.56], [1.675, 11.023, 8.56], [5.694, 1.74, 8.56], [8.709, 1.16, 7.072], [11.388, 3.481, 7.072], [8.039, 6.962, 7.072], [4.689, 10.443, 7.072], [2.68, 2.321, 7.072], [-0.67, 5.802, 7.072], [-4.019, 9.282, 7.072], [0.0, 0.0, 7.072], [5.359, 4.641, 7.072], [2.01, 8.122, 7.072], [-1.34, 11.603, 7.072]]}}, {"contact_thickness": "6 planes", "contact_strains": [0.0251, -0.0387], "area_A2": 188.1, "weight": 0.5, "values": {"electron_barrier_eV": null, "hole_barrier_eV": null, "work_function_of_slab_underside_eV": 3.906, "vacuum_level_change_on_adding_sheet_eV": 0.819, "rigid_work_of_separation_J_per_m2": 0.524, "spacing_between_outer_planes_A": 2.821}, "largest_force_eV_per_A": 0.025, "structure_from_learned_potential": {"cell_A": [[14.738, 0.0, 0.0], [-7.369, 12.763, 0.0], [0.0, 0.0, 28.165]], "symbols": ["Pt", "Se", "Se", "Pt", "Se", "Se", "Pt", "Se", "Se", "Pt", "Se", "Se", "Pt", "Se", "Se", "Pt", "Se", "Se", "Pt", "Se", "Se", "Pt", "Se", "Se", "Pt", "Se", "Se", "Pt", "Se", "Se", "Pt", "Se", "Se", "Pt", "Se", "Se", "Pt", "Se", "Se", "Pt", "Se", "Se", "Pt", "Se", "Se", "Pt", "Se", "Se", "Pb", "Pb", "Pb", "Pb", "Pb", "Pb", "Pb", "Pb", "Pb", "Pb", "Pb", "Pb", "Pb", "Pb", "Pb", "Pb", "Pb", "Pb", "Pb", "Pb", "Pb", "Pb", "Pb", "Pb", "Pb", "Pb", "Pb", "Pb", "Pb", "Pb", "Pb", "Pb", "Pb", "Pb", "Pb", "Pb", "Pb", "Pb", "Pb", "Pb", "Pb", "Pb", "Pb", "Pb", "Pb", "Pb", "Pb", "Pb", "Pb", "Pb", "Pb", "Pb", "Pb", "Pb", "Pb", "Pb", "Pb", "Pb", "Pb", "Pb", "Pb", "Pb", "Pb", "Pb", "Pb", "Pb"], "positions_A": [[12.372, 0.462, 19.803], [12.376, 2.592, 21.136], [14.214, 1.51, 18.463], [10.527, 3.651, 19.8], [10.534, 5.775, 21.141], [12.374, 4.717, 18.463], [8.683, 6.83, 19.82], [8.678, 8.962, 21.158], [10.521, 7.904, 18.485], [6.853, 10.027, 19.805], [6.843, 12.153, 21.15], [8.685, 11.092, 18.452], [16.049, 0.447, 19.812], [16.038, 2.58, 21.148], [17.9, 1.51, 18.504], [14.216, 3.649, 19.789], [14.214, 5.774, 21.136], [16.055, 4.702, 18.445], [12.379, 6.844, 19.797], [12.384, 8.964, 21.146], [14.224, 7.891, 18.446], [10.523, 10.024, 19.818], [10.528, 12.152, 21.15], [12.371, 11.086, 18.486], [19.758, 0.446, 19.81], [19.756, 2.569, 21.154], [21.596, 1.515, 18.459], [17.89, 3.636, 19.821], [17.889, 5.766, 21.153], [19.739, 4.702, 18.52], [16.053, 6.826, 19.802], [16.048, 8.958, 21.141], [17.9, 7.892, 18.492], [14.225, 10.022, 19.794], [14.23, 12.144, 21.149], [16.059, 11.088, 18.446], [23.43, 0.449, 19.806], [23.431, 2.58, 21.145], [25.264, 1.525, 18.462], [21.599, 3.637, 19.806], [21.594, 5.754, 21.166], [23.422, 4.717, 18.452], [19.75, 6.83, 19.824], [19.748, 8.962, 21.152], [21.582, 7.894, 18.481], [17.892, 10.024, 19.811], [17.898, 12.155, 21.143], [19.736, 11.088, 18.502], [0.007, -0.01, 15.724], [2.649, 2.293, 15.64], [-0.609, 5.815, 15.747], [-4.039, 9.242, 15.66], [8.694, 1.194, 15.709], [5.361, 4.641, 15.588], [2.012, 8.149, 15.664], [-1.312, 11.602, 15.639], [11.417, 3.478, 15.655], [7.993, 6.944, 15.7], [4.702, 10.464, 15.6], [7.704, 9.862, 14.091], [-4.354, 12.183, 14.091], [-0.335, 2.901, 14.091], [11.053, 6.382, 14.091], [1.675, 11.023, 14.091], [5.694, 1.74, 14.091], [2.345, 5.221, 14.091], [-1.005, 8.702, 14.091], [11.723, 0.58, 14.091], [8.374, 4.061, 14.091], [5.024, 7.542, 14.091], [8.039, 6.962, 12.095], [-4.019, 9.282, 12.095], [0.0, 0.0, 12.095], [11.388, 3.481, 12.095], [2.01, 8.122, 12.095], [-1.34, 11.603, 12.095], [2.68, 2.321, 12.095], [-0.67, 5.802, 12.095], [4.689, 10.443, 12.095], [8.709, 1.16, 12.095], [5.359, 4.641, 12.095], [8.374, 4.061, 10.449], [-3.684, 6.382, 10.449], [7.704, 9.862, 10.449], [11.723, 0.58, 10.449], [2.345, 5.221, 10.449], [-1.005, 8.702, 10.449], [-4.354, 12.183, 10.449], [-0.335, 2.901, 10.449], [5.024, 7.542, 10.449], [1.675, 11.023, 10.449], [5.694, 1.74, 10.449], [8.709, 1.16, 8.494], [11.388, 3.481, 8.494], [8.039, 6.962, 8.494], [4.689, 10.443, 8.494], [2.68, 2.321, 8.494], [-0.67, 5.802, 8.494], [-4.019, 9.282, 8.494], [0.0, 0.0, 8.494], [5.359, 4.641, 8.494], [2.01, 8.122, 8.494], [-1.34, 11.603, 8.494], [1.675, 11.023, 7.0], [11.723, 0.58, 7.0], [8.374, 4.061, 7.0], [5.024, 7.542, 7.0], [-4.354, 12.183, 7.0], [-0.335, 2.901, 7.0], [-3.684, 6.382, 7.0], [7.704, 9.862, 7.0], [5.694, 1.74, 7.0], [2.345, 5.221, 7.0], [-1.005, 8.702, 7.0]]}, "structure_after_dft": {"cell_A": [[14.738, 0.0, 0.0], [-7.369, 12.763, 0.0], [0.0, 0.0, 28.165]], "symbols": ["Pt", "Se", "Se", "Pt", "Se", "Se", "Pt", "Se", "Se", "Pt", "Se", "Se", "Pt", "Se", "Se", "Pt", "Se", "Se", "Pt", "Se", "Se", "Pt", "Se", "Se", "Pt", "Se", "Se", "Pt", "Se", "Se", "Pt", "Se", "Se", "Pt", "Se", "Se", "Pt", "Se", "Se", "Pt", "Se", "Se", "Pt", "Se", "Se", "Pt", "Se", "Se", "Pb", "Pb", "Pb", "Pb", "Pb", "Pb", "Pb", "Pb", "Pb", "Pb", "Pb", "Pb", "Pb", "Pb", "Pb", "Pb", "Pb", "Pb", "Pb", "Pb", "Pb", "Pb", "Pb", "Pb", "Pb", "Pb", "Pb", "Pb", "Pb", "Pb", "Pb", "Pb", "Pb", "Pb", "Pb", "Pb", "Pb", "Pb", "Pb", "Pb", "Pb", "Pb", "Pb", "Pb", "Pb", "Pb", "Pb", "Pb", "Pb", "Pb", "Pb", "Pb", "Pb", "Pb", "Pb", "Pb", "Pb", "Pb", "Pb", "Pb", "Pb", "Pb", "Pb", "Pb", "Pb", "Pb"], "positions_A": [[12.373, 0.457, 19.761], [12.378, 2.596, 21.07], [14.212, 1.496, 18.408], [10.524, 3.64, 19.742], [10.532, 5.764, 21.073], [12.378, 4.709, 18.4], [8.676, 6.816, 19.76], [8.672, 8.937, 21.107], [10.52, 7.895, 18.435], [6.851, 10.015, 19.769], [6.843, 12.146, 21.103], [8.68, 11.075, 18.414], [16.042, 0.436, 19.76], [16.024, 2.568, 21.092], [17.901, 1.502, 18.47], [14.219, 3.642, 19.73], [14.218, 5.77, 21.068], [16.063, 4.692, 18.388], [12.379, 6.837, 19.744], [12.396, 8.961, 21.08], [14.22, 7.881, 18.374], [10.516, 10.011, 19.778], [10.517, 12.143, 21.102], [12.361, 11.081, 18.439], [19.753, 0.437, 19.777], [19.762, 2.561, 21.112], [21.578, 1.504, 18.4], [17.884, 3.627, 19.789], [17.869, 5.764, 21.103], [19.733, 4.695, 18.497], [16.051, 6.822, 19.733], [16.041, 8.949, 21.067], [17.914, 7.888, 18.442], [14.224, 10.016, 19.727], [14.239, 12.134, 21.085], [16.062, 11.075, 18.376], [23.422, 0.439, 19.728], [23.427, 2.556, 21.076], [25.271, 1.515, 18.401], [21.595, 3.625, 19.76], [21.602, 5.742, 21.121], [23.417, 4.699, 18.397], [19.746, 6.821, 19.799], [19.742, 8.96, 21.109], [21.571, 7.881, 18.441], [17.891, 10.02, 19.759], [17.884, 12.155, 21.075], [19.749, 11.083, 18.463], [0.005, -0.007, 15.651], [2.643, 2.3, 15.586], [-0.614, 5.81, 15.676], [-4.003, 9.29, 15.598], [8.744, 1.19, 15.621], [5.351, 4.649, 15.532], [1.989, 8.121, 15.598], [-1.283, 11.636, 15.595], [11.435, 3.492, 15.59], [8.034, 6.973, 15.616], [4.681, 10.439, 15.543], [7.704, 9.862, 14.056], [-4.354, 12.183, 14.056], [-0.335, 2.901, 14.056], [11.053, 6.382, 14.056], [1.675, 11.023, 14.056], [5.694, 1.74, 14.056], [2.345, 5.221, 14.056], [-1.005, 8.702, 14.056], [11.723, 0.58, 14.056], [8.374, 4.061, 14.056], [5.024, 7.542, 14.056], [8.039, 6.962, 12.119], [-4.019, 9.282, 12.119], [0.0, 0.0, 12.119], [11.388, 3.481, 12.119], [2.01, 8.122, 12.119], [-1.34, 11.603, 12.119], [2.68, 2.321, 12.119], [-0.67, 5.802, 12.119], [4.689, 10.443, 12.119], [8.709, 1.16, 12.119], [5.359, 4.641, 12.119], [8.374, 4.061, 10.473], [-3.684, 6.382, 10.473], [7.704, 9.862, 10.473], [11.723, 0.58, 10.473], [2.345, 5.221, 10.473], [-1.005, 8.702, 10.473], [-4.354, 12.183, 10.473], [-0.335, 2.901, 10.473], [5.024, 7.542, 10.473], [1.675, 11.023, 10.473], [5.694, 1.74, 10.473], [8.709, 1.16, 8.604], [11.388, 3.481, 8.604], [8.039, 6.962, 8.604], [4.689, 10.443, 8.604], [2.68, 2.321, 8.604], [-0.67, 5.802, 8.604], [-4.019, 9.282, 8.604], [0.0, 0.0, 8.604], [5.359, 4.641, 8.604], [2.01, 8.122, 8.604], [-1.34, 11.603, 8.604], [1.675, 11.023, 7.125], [11.723, 0.58, 7.125], [8.374, 4.061, 7.125], [5.024, 7.542, 7.125], [-4.354, 12.183, 7.125], [-0.335, 2.901, 7.125], [-3.684, 6.382, 7.125], [7.704, 9.862, 7.125], [5.694, 1.74, 7.125], [2.345, 5.221, 7.125], [-1.005, 8.702, 7.125]]}}], "notes_on_the_results": {"why_null": "Values of electron_barrier_eV and hole_barrier_eV that aren't known to be sound are left out."}, "run_times": ["starting structure from the learned potential PET-MAD, 2 runs (103 to 114 atoms): 42 to 70 s each on 16 vCPUs (AMD EPYC).", "r²SCAN+rVV10 relaxation in our DFT code, 2 runs (103 to 114 atoms): 625 to 672 s each on 60 vCPUs (AMD EPYC).", "r²SCAN+rVV10 single point in our DFT code, 2 runs (103 to 114 atoms): 166 to 173 s each on 60 vCPUs (AMD EPYC, Intel Xeon).", "r²SCAN+rVV10 single points on the whole and its two parts in our DFT code (103 atoms): 259 s on 60 vCPUs (AMD EPYC).", "r²SCAN+rVV10 single points on the whole and its two parts in our DFT code (114 atoms): 237 s on 60 vCPUs (AMD EPYC).", "single point in r²SCAN+rVV10, in our DFT code, 2 runs (55 to 66 atoms): 62 to 92 s each on 16 vCPUs (AMD EPYC)."]}